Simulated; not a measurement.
{"formula": "SrSc2(SeO3)4", "space_group": "P-1", "property": "point defect", "of": {"defect": "Sr vacancy"}, "method": {"name": "r²SCAN supercell at one k-point, searched from several starting structures in PBEsol, corrected for its size, and set against HSE06's band edges", "program": "VASP 6.6.1, with our DFT code for the band edges and the permittivity, and pydefect 0.10.1 for the correction"}, "notes": ["Charges from +4 to −2 were calculated, in a supercell of 76 atoms whose images lie 10.6 Å apart. There, at one mean-value k-point, away from Γ, VASP relaxed 42 defect structures with PBEsol, and then, with r²SCAN, the best at each charge that the defect held. A relaxation stops, often at its first step in the second functional, once it is predicted to gain under 4 meV more in the first or 8 meV in the second, and that gain is counted. One that runs out of steps may have up to 50 meV left. The size correction (after Kumagai and Oba) uses a static permittivity of 9 to 46 by axis.", "Only the nearest neighbours are listed, so longer bonds may be left out.", "The remaining notes are on the crystal's structure and ground state.", "The gap in r²SCAN is typically 20 to 30% too narrow, by our tests."], "caution": "Some of these results are doubtful; see the notes after them.", "structure": {"cell": {"a": 5.323, "b": 7.026, "c": 7.769, "alpha": 85.86, "beta": 89.14, "gamma": 84.6}, "sites": [["Sr", "1a", 0, 0, 0], ["Sc", "1b", 0, 0, 0.5], ["Sc", "1e", 0.5, 0.5, 0], ["Se", "2i", 0.0111, 0.5472, 0.7337], ["Se", "2i", 0.478, 0.1924, 0.6921], ["O", "2i", 0.023, 0.7098, 0.5642], ["O", "2i", 0.1489, 0.6528, 0.8983], ["O", "2i", 0.2365, 0.9385, 0.2835], ["O", "2i", 0.2837, 0.0168, 0.6795], ["O", "2i", 0.3016, 0.4285, 0.2198], ["O", "2i", 0.4161, 0.2388, 0.9029]], "relaxed_in": "r²SCAN", "starting_structure": "a guess, made by putting other elements into another crystal's structure, and relaxing or resizing it with learned potentials"}, "values": {"stable_charges": null, "transition_levels": null, "formation_energy_with_fermi_level_at_valence_band_top_eV": null, "formation_energy_with_fermi_level_in_mid_gap_eV": null}, "ground_state": {"method": "r²SCAN", "program": "our DFT code", "energy_above_hull_meV_per_atom": 2, "magnetic_order": "none"}, "notes_on_the_results": {"notes": ["The band edges are HSE06's, by our DFT code, 5.6 eV apart. Aligned by the mean electrostatic potential, HSE06's valence-band top lies 0.58 eV below r²SCAN's, and its conduction-band bottom 0.51 eV above r²SCAN's, whose gap is 4.54 eV with the supercell's settings. Unless it is said below, a deep level stays put while those edges move, so its depth changes by that edge's shift.", "The defect's levels aren't settled, since at a charge of +4, +3 and +2 the whole cell rearranged. Started from the same rearrangement, the perfect supercell gains nothing that matters in PBEsol, so the rearrangement is the defect's own, and reaches too far for this cell.", "The study goes on without counting those runs of the defect, so none of the numbers below is settled. That leaves no calculated state at a charge of +2, though one there may be stable. It may lie far lower, so any formation energy below may be far too high, and any charge beyond those that were calculated is a guess. As the Fermi level rises through the gap, the defect's charge goes from +1 to −1, then −2. (+1/−1) isn't settled: at a charge of 0, a further hole may well be held like the one before it, but this method can't show by how much. The charge of +1 may not be stable at all, since the state at a charge of 0 may lie lower. (−1/−2) lies 0.98 eV above the valence-band top and 4.65 eV below the conduction-band bottom: its hole traps itself on a single O (one with 1 Sc and 1 Se neighbours). That comes from the closed shell's own orbital, counted from the band edge, which avoids the self-interaction that spreads such a carrier. This level moves with that edge, so HSE06's shift is no part of its depth.", "At a charge of −2, its 8 nearest O (at first 2.54 to 2.96 Å away) move by up to 0.3 Å outwards. At a charge of +1, with one unpaired electron and 94% of the atoms' spin on two O, one O atom nearby moves 1.3 Å, and then has 1 O at 1.30 Å. At a charge of −1 the defect has the trapped hole. 68% of its orbital is on one O, with 20% on another O nearby. The first O's bond to Se, of 1.70 Å, lengthens by 0.07 Å, and its bond to Sc, of 2.08 Å, lengthens by 0.32 Å. The O moves 0.22 Å relative to those neighbours.", "Formation energy, not settled: −0.33 eV with the Fermi level in mid-gap (3.04 eV at the valence-band top and −5.96 eV at the conduction-band bottom), under the conditions of growth that favour the defect most, with a chemical potential, counted from the element at 0 K, of −7.20 eV for Sr, in equilibrium with O₂ gas at 1000 K and 1 bar, elemental Se, solid Sc₂(SeO₃)₃ from the Materials Project and solid Sr₃Sc₂(SeO₃)₆ (structure by analogy). Under the conditions that favour it least, it costs 0.54 eV more. Where the energy is below zero, the defect would form until it had moved the Fermi level. These energies put the crystal 2 meV per atom above its competing phases of other formulas, which is within the functional's error, so it is taken as level with them, which narrows the chemical potentials' range or fixes them.", "At a charge of −1 the defect can capture an electron from the conduction-band bottom, which frees 4.65 eV. Its luminescence isn't settled, since its levels aren't, so these numbers are only for information. The atoms then move, by 3.8 amu^½ Å in mass-weighted distance, and give 1.50 eV to phonons, so the emission peaks at 3.15 eV. Of that relaxation, 0.42 eV is the correction for the cell's size, mostly for the ions' polarisation beyond it. The motion and its forces are only those within the cell. By the forces that set off that motion, the phonons' mean energy is 55 meV, and so the Huang–Rhys factor is 28. That makes the band 0.67 eV wide at half its height in the cold, and 0.76 eV at 300 K. The two states' parabolas cross 1.6 eV up, which is the classical barrier to capture without light. Any error in HSE06's gap passes into these energies.", "At a charge of +4, +3, +2 and +1 at least one starting structure didn't settle, or rearranged the whole cell, and is left out. At a charge of 0 or above, the vacancy's holes can bond the anions around it in many ways. So further starting structures brought those anions together, or moved one towards the empty site. The most promising new structures, if any, were also relaxed in r²SCAN, and count where it finds them clearly lower. A still lower one isn't ruled out.", "These further numbers aren't settled. States at a charge of +4, +3 and +2 aren't counted, since the whole cell rearranged. If they are counted, then by r²SCAN's own states, at +4, +3, +2, +1, 0, −1 and −2, without the trapped one, (+3/+2) lies 0.52 eV above the valence-band top, the metastable (0/−1) lies 0.56 eV above the valence-band top, (+2/−2) lies 0.95 eV above the valence-band top and the uncounted state at a charge of +4 misses being stable by 0.27 eV. A carrier in a wide orbital is counted from its band edge there, and moves with it from r²SCAN to HSE06. The energy of so spread a hole depends on the cell. At its one k-point, the perfect crystal's highest filled level lies 0.07 eV below the valence-band top."], "on_the_method": {"known_error": "This sort of defect wasn't checked systematically, but donors' levels deeper than 0.1 eV were 0.4 eV from measured ones on average, and anion vacancies' 0.6 eV; formation energies were 0.5 eV off for Schottky and Frenkel pairs, nearly all in halides, and a like calculation of neutral oxygen vacancies was 0.8 eV off."}}, "run_times": {"this_property": ["Our DFT code, r²SCAN single point (19 atoms, 36 k-points): 10 s on 4 vCPUs (Intel Xeon).", "Our DFT code, HSE06 single point with band energies (19 atoms, 24 k-points, bands at 4 k-points): 1.9 min on 16 vCPUs (AMD EPYC).", "Our DFT code, r²SCAN single point with band energies (19 atoms, 64 k-points, bands at 4 k-points): 9 s on 16 vCPUs (AMD EPYC).", "Our DFT code, r²SCAN DFPT Γ-point phonons, permittivity and Born charges with their ground state (19 atoms, 36 k-points, further k-points of its own for the field's response): 46 s on 16 vCPUs (AMD EPYC).", "pydefect, finite-size charge corrections, 47 runs: 2 to 6 s each on 4 vCPUs, summing to 2.6 min.", "Its runs, timed or not, include those on the perfect crystal, and any on an element, but not those behind its hull of competing phases."]}}